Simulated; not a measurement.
{"formula": "Hf6RuIn2", "space_group": "P-62m", "property": "Bader charges", "method": {"name": "r²SCAN, with Bader's analysis of the density", "program": "our DFT code", "known_error": "In our tests on over 100 crystals, our DFT code's and VASP's mean charges of an element differed by 0.01 e in the median, and by about 0.3 e at most, in perchlorates, where our DFT code's match a calculation with all the electrons."}, "notes": ["Sites are numbered by element in the order of the structure's list, and are given only where an element's atoms differ by 0.05 e or more.", "A Bader charge is not an oxidation state: in a salt it's usually smaller, and in an alloy it also counts how the atoms share the space.", "Our own script averages the atoms' charges, and gives any maximum of the density on a bond between two like atoms of a non-metal or metalloid to those atoms.", "Electrons between the atoms, as in an electride, count as an atom's unless the density has a maximum there.", "The values leave out spin–orbit coupling."], "values": {"mean_charges_e": {"Hf": 0.92, "Ru": -2.54, "In": -1.48}, "charges_of_unlike_sites_e": {"Hf1": 0.85, "Hf2": 0.99}, "mean_basin_volumes_Å3": {"Hf": 18.4, "Ru": 25.4, "In": 27.5}}, "structure": {"cell": {"a": 8.133, "c": 3.336}, "sites": [["Hf", "3f", 0.3846, 0, 0], ["Hf", "3g", 0.747, 0, 0.5], ["Ru", "1a", 0, 0, 0], ["In", "2d", "1/3", "2/3", 0.5]], "relaxed_in": "r²SCAN", "starting_structure": "a calculated one from the Alexandria database"}, "ground_state": {"method": "r²SCAN", "program": "our DFT code", "energy_above_hull_meV_per_atom": 48, "magnetic_order": "none"}, "run_times": {"this_property": ["Our DFT code, r²SCAN single point with Bader charges (9 atoms, 540 k-points): 37 s on 4 vCPUs (AMD EPYC)."]}}